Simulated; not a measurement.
{"formula": "CuMgPdO4", "space_group": "Imma", "property": "electric field gradients and quadrupole couplings", "method": {"name": "r²SCAN+U (U = 3 eV on Cu)", "program": "dft", "known_error": "In our tests on 74 crystals, none a known magnet or with a U, 83 quadrupole couplings lay typically 10% from the measured ones, but small ones can be far off, and in four salts with nearly degenerate d orbitals Fe's Mössbauer splittings were mostly 1.6 to 3 times too large."}, "notes": ["The gradients are for atoms at rest. Vzz is the tensor's principal value of largest size. A coupling is the size of eQVzz/h, for the isotope's tabulated quadrupole moment Q (Stone, IAEA, INDC(NDS)-0833, 2021). A site's number counts its element's sites in the structure's order.", "The gradients are those of the magnetic state, whose order, uneven filling of the orbitals or slight distortion can give a site a gradient or an asymmetry that the structure's symmetry forbids. Where it makes a site's atoms differ, the largest is given. An NQR line leaves out the hyperfine field of that order, which would split it.", "The remaining notes are on the crystal's structure and ground state.", "In our tests on ten oxides and oxychlorides of divalent Cu, the gap in r²SCAN with a U missed measured ones by 0.4 eV on average, and was from 1.0 too narrow to 0.4 too wide.", "r²SCAN+U can choose the wrong magnetic order, or give one to a crystal that really has none.", "Where Cu is beyond divalent, the gap and the moments can be false: r²SCAN with a U gave both to LaCuO₃, whose films are paramagnetic metals (Wang et al., arXiv:2504.07369, 2025)."], "caution": "The crystal's structure or ground state is in some doubt; see the notes after the results.", "structure": {"cell": {"a": 5.764, "b": 5.964, "c": 8.981}, "sites": [["Cu", "4c", 0.25, 0.25, 0.25], ["Mg", "4e", 0, 0.25, 0.6542], ["Pd", "4a", 0, 0, 0], ["O", "8h", 0, 0.0267, 0.2232], ["O", "8i", 0.2308, 0.25, 0.9841]], "relaxed_in": "r²SCAN+U (U = 3 eV on Cu)", "starting_structure": "a calculated one from the Alexandria database"}, "values": {"sites": {"Cu": {"Vzz_1e21_V_per_m2": -15.6, "asymmetry": 0.09, "Vzz_axis": "at 88° to its shortest bond (to O)", "isotope": "63Cu", "quadrupole_coupling_size_MHz": 82.9, "highest_NQR_line_MHz": 41.5}, "Mg": {"Vzz_1e21_V_per_m2": 0.28, "asymmetry": 0.09, "isotope": "25Mg", "quadrupole_coupling_size_MHz": 1.36, "highest_NQR_line_MHz": 0.407}, "Pd": {"Vzz_1e21_V_per_m2": null}, "O1": {"Vzz_1e21_V_per_m2": 8.47, "asymmetry": 0.18, "isotope": "17O", "quadrupole_coupling_size_MHz": 5.24, "highest_NQR_line_MHz": 1.56}, "O2": {"Vzz_1e21_V_per_m2": -12.5, "asymmetry": 0.32, "isotope": "17O", "quadrupole_coupling_size_MHz": 7.74, "highest_NQR_line_MHz": 2.28}}}, "ground_state": {"method": "r²SCAN+U", "program": "dft", "energy_above_hull_meV_per_atom": 23, "magnetic_order": "antiferromagnetic"}, "notes_on_the_results": {"notes": ["In 10²¹ V/m², Vzz comes out as −4.03 (asymmetry 0.35) at Pd. That isn't given as a value, since it's what is left of large parts that cancel, on which our codes have disagreed.", "Among the atoms of Cu, Vzz lies along 2 different directions.", "By Löwdin's projections, Cu's d orbitals hold 9.28 electrons, and dxy + dx²−y² − (dxz + dyz)/2 − dz² is −0.64, with z along the axis of Vzz. These counts move charge from anions to cations, so they compare only between sites with like neighbours, and to about 0.03 electron. A positive imbalance makes Vzz more positive, but uneven p orbitals, which aren't counted, often outweigh it.", "The remaining notes are on the crystal's structure and ground state.", "The electrons with a U may settle in several states, and this is the lowest that a search found in this cell."]}, "run_times": {"this_property": ["r²SCAN+U single point with electric field gradients (28 atoms, 192 k-points, spin-polarised): 1.9 min on 16 vCPUs (AMD EPYC).", "r²SCAN+U single point (28 atoms, 192 k-points, spin-polarised): 1.9 min on 16 vCPUs (AMD EPYC).", "Together these used 61 vCPU-minutes."]}}